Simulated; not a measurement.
{"formula": "KLiSnSe2", "space_group": "C2/m", "property": "Mössbauer parameters", "of": {"nucleus": "119Sn"}, "method": {"name": "r²SCAN+rVV10", "program": "dft", "known_error": "In our tests its isomer shifts missed 27 measured ones by 0.12 mm/s on average, and its splittings were typically a quarter off, and too large for tin(II)."}, "notes": ["The parameters are for atoms at rest. Velocities are for the γ ray of 23.87 keV. The splitting has the sign of eQVzz, for the excited level's tabulated quadrupole moment Q of −132 mb (Stone, IAEA, INDC(NDS)-0833, 2021).", "The isomer shift is against CaSnO₃ or SnO₂, from the density at the nucleus by a straight line that is fitted to the measured shifts of 27 sites. How well it ranks similar crystals hasn't been tested.", "Spin–orbit coupling is left out, which can move the gradients at and beside Sn. In our tests it moved some heavy elements' by next to nothing, and Bi's in Bi₂Se₃ by over half.", "The remaining notes are on the crystal's structure and ground state.", "The gap in r²SCAN+rVV10 is typically 20 to 30% too narrow, by our tests."], "caution": "The crystal's structure or ground state is in some doubt; see the notes after the results.", "values": {"sites": {"Sn": {"isomer_shift_mm_per_s": 2.86, "quadrupole_splitting_mm_per_s": 1.31, "Vzz_1e21_V_per_m2": -15.5, "asymmetry": 0.33, "Vzz_axis": "at 46° to its shortest bond (to Se)"}}}, "structure": {"cell": {"a": 15.372, "b": 4.121, "c": 9.262, "beta": 105.33}, "sites": [["K", "4i", 0.1438, 0, 0.2571], ["Li", "4i", 0.2005, 0, 0.9087], ["Sn", "4i", 0.4386, 0, 0.3165], ["Se", "4i", 0.1639, 0, 0.6219], ["Se", "4i", 0.37, 0, 1.0218]], "relaxed_in": "r²SCAN+rVV10", "starting_structure": "a calculated one from the Alexandria database"}, "ground_state": {"method": "r²SCAN+rVV10", "program": "dft", "energy_above_hull_meV_per_atom": 48, "magnetic_order": "none"}, "notes_on_the_results": {"notes": ["By Löwdin's projections, Sn's valence shell holds 1.69 s and 2.04 p electrons, of which the p orbital along the axis of Vzz holds 0.84 electrons, and the two across it 0.60 each on average. These counts move charge from anions to cations, so they compare only between sites with like neighbours, and to about 0.03 electron. In our tests such counts followed large changes of a gradient, but not always those of about 10%. In a few test crystals an s electron was worth about +3.6 mm/s of shift, and a p electron −0.4.", "The remaining notes are on the crystal's structure and ground state.", "The crystal's relaxation moved far from the starting structure."]}, "run_times": {"this_property": ["r²SCAN+rVV10 single point with electric field gradients (10 atoms, 144 k-points): 18 s on 16 vCPUs (Intel Xeon).", "r²SCAN+rVV10 single point (10 atoms, 144 k-points): 12 s on 16 vCPUs (Intel Xeon).", "Together these used 8.0 vCPU-minutes."]}}